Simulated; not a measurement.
{"formula": "Ti4CrC5", "space_group": "R-3m", "property": "Bader charges", "method": {"name": "r²SCAN, with Bader's analysis of the density", "program": "our DFT code", "known_error": "In our tests on over 100 crystals, our DFT code's and VASP's mean charges of an element differed by 0.01 e in the median, and by about 0.3 e at most, in perchlorates, where our DFT code's match a calculation with all the electrons."}, "notes": ["Sites are numbered by element in the order of the structure's list, and are given only where an element's atoms differ by 0.05 e or more.", "A Bader charge is not an oxidation state: in a salt it's usually smaller, and in an alloy it also counts how the atoms share the space.", "Our own script averages the atoms' charges, and gives any maximum of the density on a bond between two like atoms of a non-metal or metalloid to those atoms.", "Electrons between the atoms, as in an electride, count as an atom's unless the density has a maximum there.", "The remaining notes are on the crystal's structure and ground state.", "r²SCAN puts the magnetic metals Cr, Fe and Co too low in energy beside many of their compounds, so one that has been made can seem unstable, most of all where that element is among its competing phases.", "r²SCAN can give a metal moments that are too large, or that the real one lacks, and can choose the wrong order."], "caution": "The crystal's structure or ground state is in some doubt; see the notes after the results.", "structure": {"cell": {"a": 3.04, "c": 36.906}, "sites": [["Ti", "6c", 0, 0, 0.2005], ["Ti", "6c", 0, 0, 0.3983], ["Cr", "3a", 0, 0, 0], ["C", "3b", 0, 0, 0.5], ["C", "6c", 0, 0, 0.0985], ["C", "6c", 0, 0, 0.3027]], "relaxed_in": "r²SCAN", "starting_structure": "a calculated one from the Materials Project"}, "values": {"mean_charges_e": {"Ti": 1.79, "Cr": 1.4, "C": -1.71}, "charges_of_unlike_sites_e": {"C1": -1.8, "C2": -1.8, "C3": -1.58}, "mean_basin_volumes_Å3": {"Ti": 7.7, "Cr": 7.9, "C": 11.9}}, "ground_state": {"method": "r²SCAN", "program": "our DFT code", "energy_above_hull_meV_per_atom": 30, "magnetic_order": "antiferromagnetic", "kind_of_order_is_decided_in_this_method": false}, "notes_on_the_results": {"notes": ["The remaining notes are on the crystal's structure and ground state.", "The magnetic order is undecided, since the lowest states are too close to rank with confidence."]}, "run_times": {"this_property": ["Our DFT code, r²SCAN single point with Bader charges (20 atoms, 512 k-points, spin-polarised): 24 s on 16 vCPUs (AMD EPYC)."]}}